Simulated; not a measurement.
{"formula": "Y3Mg3RhGa2", "space_group": "P-62m", "property": "optical response and colour of a metal", "method": {"name": "r²SCAN", "program": "dft", "known_error": "In our tests on 21 metals, its reflectance near 633 nm missed the measured one by 4 percentage points in the median, but by 19 to 28 in copper, TiN and AuAl₂, and in an earlier test by 38 in VN."}, "notes": ["The spectrum is that of independent particles, without local fields or spin–orbit coupling. The free electrons' damping isn't calculated, but taken as 0.1 eV. The transitions between bands are smeared by 0.1 eV, and their lifetimes, which would smooth peaks and dips, are left out.", "A reflectance is a flat surface's at normal incidence, and the colour is that of its mirror reflection in daylight. They and ε are means over polarisations. The film is free-standing and has that mean ε, and the sunlight is AM1.5G. The sphere is far smaller than the wavelength, and a value for a range is a mean over photon energy. The dip is the lowest clear local minimum from 390 to 750 nm, and its place is only rough.", "The lowest plasmon is taken as the first energy at which ε₁ rises through zero with an ε₂ under 2, or under 5 if that zero is sharp. The strongest peak of energy loss can lie far higher. Over 8 eV ε₁ often grazes zero, so the plasmon can be many eV wide, and another zero could have counted. Its energy hasn't been tested against measurement."], "values": {"unscreened_plasma_energy_of_free_electrons_eV": 3.46, "least_unscreened_plasma_energy_over_polarisations_eV": 3.11, "polarisation_of_plasmon_and_onset": "along c", "lowest_plasmon_eV": 13.28, "interband_onset_eV": null, "reflectance_percent": {"450 nm": 44, "550 nm": 62, "633 nm": 55, "650 nm": 54}, "permittivity_at_633_nm": {"ε1": -1.9, "ε2": 22}, "dip_in_reflectance": {"wavelength_nm": 430, "reflectance_percent": 39}, "interband_ε2": {"0.5 eV": 53, "0.75 eV": 30, "1 eV": 31, "1.25 eV": 26, "1.5 eV": 17, "2 eV": 22, "3 eV": 9.0, "5 eV": 6.5}, "plasmonic_quality_−ε1/ε2_at_633_nm": 0.08, "colour_CIELAB": {"L*": 82, "a*": -11, "b*": 13, "C*": 17}, "sunlight_absorbed_by_an_opaque_piece_percent": 42, "daylight_through_a_10_nm_film_percent": 25, "width_of_hyperbolic_range_eV": 0.0, "absorption_of_a_small_sphere_in_water_um2_per_um3": {"400 to 700 nm": 22, "700 to 1350 nm": 6.6}, "mean_interband_ε2_from_800_to_2500_nm": 29}, "structure": {"cell": {"a": 7.285, "c": 4.306}, "sites": [["Y", "3f", 0.4086, 0, 0], ["Mg", "3g", 0.7625, 0, 0.5], ["Rh", "1a", 0, 0, 0], ["Ga", "2d", "1/3", "2/3", 0.5]], "relaxed_in": "r²SCAN", "starting_structure": "a calculated one from the Open Quantum Materials Database"}, "ground_state": {"method": "r²SCAN", "program": "dft", "energy_above_hull_meV_per_atom": 26, "magnetic_order": "none"}, "notes_on_the_results": {"notes": ["The free electrons' plasma energy is 3.46 eV (3.1 across c and 4.1 along c). The plasmon is given for light polarised along c, where the crystal conducts best. That polarisation's ε₁ first rises through zero at 1.84 eV, but with an ε₂ of 12 that is too damped to count as a plasmon. The lowest zero that is sharp, or has little loss, is the plasmon at 13.28 eV.", "Up to 8 eV, the mean ε₂ of the transitions between bands has local peaks of 22 at 1.9 eV and 9.6 at 3.2 eV. For light polarised along c, the ε₂ of the transitions between bands is already over 1 at 0.3 eV, the lowest energy that is looked at, so no onset is given. A clear window, in which it stays under 1 just above the plasmon, is looked for only where the plasmon lies under 5 eV.", "At 633 nm, by axis, ε is −3.5 + 27i across c and 1.5 + 13i along c. Depending on the polarisation, it reflects 61% across c and 44% along c, a contrast of 17 points.", "Between 0.5 and 5 eV, a small sphere of it in water absorbs with its most prominent peak at 4.20 eV, where its cross-section for each volume is 67 μm² per μm³ and ε is −1.5 + 5.1i for the polarisation that absorbs most. The sphere's plasmon needs ε₁ near −3.5 and a small ε₂.", "From 3.47 eV to 4.01 eV, ε₁ is negative for one polarisation and positive for another, and that is the widest of several such stretches. But to count as hyperbolic it has to be larger in size than ε₂ in both, and no such range is 0.05 eV wide. Within that stretch it comes nearest at 3.81 eV, where ε is −3.2 + 7.9i across c and 4.4 + 11i along c."]}, "run_times": {"this_property": ["r²SCAN single point with independent-particle optics (9 atoms, 360 k-points, 132 bands, k·p interpolation between the k-points): 82 s on 4 vCPUs (AMD EPYC)."]}}